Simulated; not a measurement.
{"formula": "MnSeO4", "space_group": "Pnma", "property": "band gap and magnetic moments under pressure", "method": {"name": "r²SCAN+U (U = 1.7 eV on Mn), from cells of slightly less and more volume with the shape and atoms relaxed, at 0 K", "program": "dft", "known_error": "In our tests of r²SCAN on nine mostly stiff crystals without moments, the gap's dE/d ln V was on average 1.0 eV from the measured one and its dE/dP 7 meV per GPa, though a soft crystal's error per GPa can be many times that, and those tests say nothing of a magnet's slopes."}, "notes": ["The remaining notes are on the crystal's structure and ground state.", "In our tests on oxides of divalent Mn or Ni, the gap in r²SCAN with a U was mostly too narrow, by up to 1.8 eV.", "r²SCAN+U can choose the wrong magnetic order, or give one to a crystal that really has none."], "values": {"gap_slope_with_pressure_meV_per_GPa": -27.5, "gap_slope_with_log_volume_eV": 1.6, "least_direct_gap_slope_with_log_volume_eV": 1.62, "log_moment_slope_with_log_volume": 0.06, "hydrostatic_bulk_modulus_GPa": 58.2}, "structure": {"cell": {"a": 9.292, "b": 7.007, "c": 4.998}, "sites": [["Mn", "4a", 0, 0, 0], ["Se", "4c", 0.181, 0.25, 0.4815], ["O", "4c", 0.1236, 0.25, 0.7954], ["O", "4c", 0.3603, 0.25, 0.4575], ["O", "8d", 0.1263, 0.0541, 0.3363]], "relaxed_in": "r²SCAN+U (U = 1.7 eV on Mn)", "starting_structure": "a measured one from the Crystallography Open Database"}, "ground_state": {"method": "r²SCAN+U", "program": "dft", "energy_above_hull_meV_per_atom": 61, "band_gap_eV": 2.57, "magnetic_order": "antiferromagnetic"}, "notes_on_the_results": {"notes": ["With 2% less and more volume (steps of 0.02 in ln V), and the shape and atoms relaxed, in the same magnetic order, the pressure changes by +1.20 and −1.12 GPa, which is a bulk modulus of 58.2 GPa. Each 1% of volume changes a by 0.07%, b by 0.46% and c by 0.47%.", "The r²SCAN+U gap changes by −32 meV when squeezed and by +32 meV when stretched, so dE/d ln V is 1.60 eV and dE/dP is −27.5 meV per GPa.", "The least direct gap changes by −32 meV when squeezed and by +32 meV when stretched, so its dE/d ln V is 1.62 eV and its dE/dP is −27.9 meV per GPa.", "The integral of the spin density's size, which is 0.82 μB per atom, changes by −0.13% when squeezed and by +0.12% when stretched, so d ln m/d ln V is 0.06."]}, "run_times": {"this_property": ["r²SCAN+U relaxation in a fixed cell, 6 runs (24 atoms, 120 k-points, spin-polarised): from 36 s (2 steps) to 66 s (5 steps) on 16 vCPUs (AMD EPYC), summing to 5.3 min.", "r²SCAN+U single point with band energies, 3 runs (24 atoms, 120 k-points, spin-polarised): from 22 s to 31 s (both of those: bands at 45 k-points) on 16 vCPUs (AMD EPYC), summing to 84 s.", "Together these used 1.8 vCPU-hours."]}}